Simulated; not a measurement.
{"property": "migration barrier of a dopant or an impurity", "host": "C", "host_structure": "diamond-cubic", "guest": "Ni", "defect": "interstitial Ni", "charge": 0, "unpaired_electrons": 0, "choice_of_charge": "A rough first look in r²SCAN tried the charges +2, +1 and 0. This one was taken as the lowest of those over part of the gap. It needn't be the stable one at a given Fermi level.", "definition": "The highest point of the lowest path that was found on which the guest can travel without end in at least one direction, counted from the defect's lowest form (a form is a relaxed local minimum), at a fixed charge and spin. As for diffusion in equilibrium, the path needn't pass through that form, though a guest that starts there has to get out of it first. The guest may take a host atom's site while that atom stays beside it (within 3.3 Å for the lowest form, unless the path has a lower one, and about 4.7 Å on the way, or 0.3 Å more in the larger cell). It leaves out the energy to form the defect, and any trapping at others.", "method": "Plane-wave PAW DFT in our DFT code, on the host's r²SCAN lattice, with the supercell fixed and all atoms free. Forms were relaxed from many starts and joined by climbing-image elastic bands, in r²SCAN at 420 eV, in 128 sites with one mean-value k-point. The search then went on from its low forms and hops in 432 sites with the Γ point. In all it took 61 relaxations and 34 bands in r²SCAN. r²SCAN's barrier is from single points on the deciding structures, at 520 eV with one mean-value k-point. HSE06's adds to each of those the change from r²SCAN to HSE06 in the 128-site cell, where both relaxed the forms and the bands. HSE06 had no search of its own. The barrier has no spin polarisation. Single points at 420 eV, with the searches' k-points, then tested the lowest form and the highest saddle against r²SCAN's triplet and, if that lay under 2.5 eV above, against a start with opposite spins. Warnings about magnetism can come from those. There is no zero-point, thermal, spin–orbit or added dispersion term.", "known_errors": "Against measured barriers of interstitials, r²SCAN missed 13 in covalent semiconductors, mostly silicon, by 0.11 eV on average (at worst 0.75 too low); 5 of H, Li and He in TiO₂, SnO₂ and In₂O₃ by 0.42 eV on average (at worst 1.15 too low); and 10 loosely measured ones, most in nitrides, by 0.43 eV on average (at worst 1.15 too low). HSE06 did about as well. None was of a halogen or in HfO₂, ZrO₂ or Al₂O₃, and a measured barrier can include trapping or be along a harder direction. The search can miss a lower form or path. A second one, with other random starts and twice the effort, moved 3 of 97 barriers by over 0.1 eV. VASP, on the same structures, came within 0.02 eV of 18 r²SCAN barriers of closed-shell defects in hosts with a gap, on average, and 0.11 at worst.", "migration_barrier_eV": {"r2SCAN": 0.42, "HSE06": 0.49}, "r2SCAN_barrier_is_for_travel": "in all three dimensions", "directions": {"about": "These are r²SCAN's as relaxed, and those by extent count from form A. Directions and planes are in the conventional cell, and stand for their equivalents, which together may span more dimensions than one path does. All but the lowest had a lighter search, and so are upper bounds.", "r2SCAN_barriers_by_extent_of_travel_eV": {"in all three dimensions": 0.42}}, "path": {"about": "Structures and energies here are r²SCAN's as relaxed, before the final single points, and energies count from form A. A letter stands for all of a form's copies by symmetry, and a hop may be taken either way. Up to five of the lowest forms are listed, with those on the path. Other atoms than those named may lie well off their sites.", "forms": {"A": {"r2SCAN_energy_eV": 0.0, "is": "Ni between the sites. Nearest to the guest are 6 C at 1.73 to 1.76 Å and 1 C at 2.16 Å."}}, "hops": [{"hop": 1, "between": ["A", "A"], "largest_moves": "Ni by 1.0 Å", "r2SCAN_energies_along_it_eV": [0.0, 0.14, 0.42, 0.14, 0.0], "is_the_highest": true}], "a_sequence_of_hops_that_repeats": [1], "at_the_highest_saddle": "Nearest to the guest are 9 C at 1.66 to 1.96 Å."}, "r2SCAN_as_relaxed_by_sites_in_the_supercell_eV": {"128": 0.34, "432": 0.42, "128, for the larger cell's form and saddle": 0.34}, "structures": {"about": "The cells are the host's r²SCAN ones. The atoms are those within 4.5 Å of the guest, in Å from it, as r²SCAN relaxed them. The saddle needn't lie beside the lowest form.", "space_group": "Fd-3m (227)", "conventional_cell_ang": [[3.56, 0.0, 0.0], [0.0, 3.56, 0.0], [0.0, 0.0, 3.56]], "supercell_ang": [[0.0, 10.68, 10.68], [10.68, 0.0, 10.68], [10.68, 10.68, 0.0]], "lowest_form": ["Ni 0.00 0.00 0.00", "C -0.46 -0.74 1.49", "C -0.74 1.49 -0.46", "C 1.50 -0.46 -0.74", "C 0.28 -1.64 0.56", "C -1.64 0.56 0.28", "C 0.56 0.29 -1.64", "C 1.25 1.25 1.24", "C 0.39 0.31 2.22", "C 0.31 2.22 0.39", "C 2.22 0.39 0.31", "C -1.40 -1.40 -1.40", "C -0.55 -2.37 -0.48", "C -2.37 -0.48 -0.55", "C -0.48 -0.55 -2.37", "C 1.30 -2.37 1.29", "C -2.37 1.29 1.30", "C 1.29 1.30 -2.37", "C -1.47 -1.46 2.21", "C 2.21 -1.47 -1.46", "C -1.46 2.21 -1.47", "C -0.53 1.24 3.05", "C 3.05 -0.53 1.24", "C 1.24 3.05 -0.53", "C 2.16 -1.43 2.15", "C -1.43 2.15 2.16", "C 2.15 2.16 -1.43", "C 1.29 -0.54 3.08", "C -0.54 3.08 1.29", "C 3.08 1.29 -0.54", "C -2.33 -2.32 1.26", "C 1.26 -2.33 -2.32", "C -2.32 1.26 -2.33", "C -3.21 -1.40 0.37", "C 0.37 -3.21 -1.40", "C -1.40 0.37 -3.21", "C -1.45 -3.23 0.37", "C -3.23 0.38 -1.45", "C 0.37 -1.45 -3.24", "C 2.14 2.14 2.14", "C -2.33 -0.53 3.06", "C 3.06 -2.33 -0.53", "C -0.53 3.06 -2.34", "C -3.22 0.37 2.17", "C 2.17 -3.22 0.37", "C 0.37 2.17 -3.22", "C -0.54 -2.35 3.08", "C -2.35 3.08 -0.54", "C 3.08 -0.54 -2.35", "C 0.37 -3.24 2.18", "C -3.24 2.18 0.37", "C 2.18 0.37 -3.24", "C -2.30 -2.30 -2.30", "C -1.42 0.36 3.94", "C 3.94 -1.42 0.36", "C 0.36 3.94 -1.43", "C 0.37 -1.43 3.95", "C -1.43 3.95 0.37", "C 3.95 0.37 -1.43", "C -4.10 -0.52 1.26", "C 1.26 -4.10 -0.52", "C -0.52 1.26 -4.10", "C -0.53 -4.11 1.27", "C -4.11 1.27 -0.53", "C 1.27 -0.53 -4.11", "C 1.25 3.03 3.03", "C 3.03 1.25 3.03", "C 3.03 3.03 1.25", "C 0.36 2.14 3.93", "C 3.93 0.36 2.14", "C 2.14 3.93 0.36"], "highest_saddle": ["Ni 0.00 0.00 0.00", "C -0.55 1.11 1.11", "C -0.75 -1.10 -1.10", "C -1.71 -0.20 -0.20", "C 1.26 -1.01 0.85", "C 1.26 0.85 -1.01", "C 0.28 1.87 0.02", "C 0.28 0.02 1.87", "C 0.26 -0.08 -1.94", "C 0.26 -1.94 -0.08", "C 2.14 -0.07 -0.07", "C -2.45 -0.98 0.81", "C -2.45 0.81 -0.98", "C -0.63 -0.93 2.64", "C -0.63 2.64 -0.93", "C -1.51 -1.83 1.71", "C -1.51 1.71 -1.83", "C -0.63 -2.75 0.83", "C -0.63 0.83 -2.75", "C -1.56 1.80 1.80", "C 1.20 0.86 2.68", "C 1.20 2.68 0.86", "C -1.57 -1.93 -1.93", "C 1.16 -2.76 -0.97", "C 1.16 -0.97 -2.76", "C 2.96 0.84 0.84", "C 2.07 1.74 1.74", "C 2.97 -0.96 -0.96", "C 2.08 -1.86 1.74", "C 2.08 1.74 -1.86", "C 2.05 -1.85 -1.85", "C -2.42 2.63 0.84", "C -2.42 0.84 2.63", "C -3.30 -0.06 1.72", "C -3.30 1.72 -0.06", "C -2.43 -2.77 -0.97", "C -2.43 -0.97 -2.77", "C -3.33 -1.87 -0.07", "C -3.33 -0.07 -1.87", "C -0.63 2.67 2.67", "C -1.52 -0.05 3.52", "C -1.52 3.52 -0.05", "C -1.52 -3.64 -0.07", "C -1.52 -0.07 -3.64", "C 0.28 1.75 3.54", "C 0.28 3.54 1.75", "C 1.16 -2.73 2.62", "C 1.16 2.62 -2.73", "C 0.27 -1.84 3.51", "C 0.27 3.51 -1.84", "C -0.64 -2.77 -2.77", "C 0.27 -3.63 1.72", "C 0.27 1.72 -3.63", "C 2.95 -0.95 2.63", "C 2.95 2.63 -0.95", "C 2.07 -0.05 3.53", "C 2.07 3.53 -0.05", "C 0.26 -3.64 -1.86", "C 0.26 -1.86 -3.64", "C 2.95 -2.74 0.83", "C 2.95 0.83 -2.74", "C 2.06 -3.63 -0.06", "C 2.06 -0.06 -3.63", "C 3.84 -0.06 1.73", "C 3.84 1.73 -0.06", "C 3.84 -1.85 -0.06", "C 3.84 -0.06 -1.85", "C -4.19 0.83 0.83", "C -4.20 -0.96 -0.96", "C -2.40 -2.72 2.61", "C -2.40 2.61 -2.72"]}, "warnings_in_any_run_including_those_set_aside": {"cutoff_below_recommended": "The cutoff of 420 eV is below the recommended 500 eV.", "lost_moment": "An atom or the cell lost its initial magnetic moment.", "changed_spin": "The magnetic moment of an atom or the cell changed by 0.2 Bohr magnetons between two SCF runs.", "neb_end_point": "The last end point has a residual force of 0.335 eV/Å, so the barrier from this end point is underestimated."}, "run_times": ["a first look at one charge, with several r²SCAN relaxations side by side, in our DFT code (129 atoms): 166 s on 16 vCPUs (AMD EPYC).", "a stretch of the search, which is many r²SCAN relaxations and elastic bands, in our DFT code, 2 runs (129 to 433 atoms): 1,121 to 2,329 s each on 16 vCPUs (AMD EPYC).", "r²SCAN single point, in our DFT code, 2 runs (129 atoms): 14 to 15 s each on 16 vCPUs (AMD EPYC).", "r²SCAN single point, at the higher cutoff and on the finer mesh, in our DFT code, 2 runs (433 atoms): 63 to 72 s each on 16 vCPUs (AMD EPYC).", "relaxations in r²SCAN and then in HSE06, in our DFT code (129 atoms): 65 s on 16 vCPUs (AMD EPYC).", "elastic bands in r²SCAN and then in HSE06, with their ends' relaxations, in our DFT code (129 atoms): 332 s on 16 vCPUs (AMD EPYC).", "HSE06 single point, in our DFT code (129 atoms): 39 s on 16 vCPUs (AMD EPYC).", "r²SCAN single points that test a closed shell against spin-polarised states, in our DFT code, 3 runs (129 to 433 atoms): 38 to 219 s each on 16 vCPUs (AMD EPYC)."]}